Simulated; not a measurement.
{"material": "amorphous Si₇₈B₁₃Al₉ oxynitride with 10% N", "nominal_atomic_percent": {"Al": 3.21, "B": 4.64, "N": 6.43, "O": 57.86, "Si": 27.86}, "how_its_cells_were_made": "The learned potential PET-MAD-S 1.6 cooled 6 melts of about 98 atoms (starting temperature 4300 to 4400 K) at 120 K/ps, with its pressure corrected to DFT's, to 45% of their starting temperature, and then to 300 K in a few ps. VASP, in r²SCAN+rVV10 without spin, then relaxed each glass's atoms and volume at 0 K. Springs kept the hot anions from pairing. So fast a quench leaves more disorder than a real glass has, and the composition may really crystallise or unmix.", "caution": "Some of these results are doubtful; see the notes after them.", "cell": "Number 1 of 6. One cell's values scatter about the glass's.", "atoms_in_the_cell": {"Al": 3, "B": 5, "N": 6, "O": 57, "Si": 27}, "structure": {"method": "A learned potential's quench, last relaxed in r²SCAN+rVV10 by our DFT code.", "cubic_cell_side_angstrom": 11.204, "positions_angstrom": {"Al": [[0.56, 4.81, 2.31], [3.68, 3.71, 3.29], [10.08, 6.48, 0.1]], "B": [[1.03, 4.83, 10.73], [9.42, 0.46, 1.65], [5.33, 5.62, 1.94], [0.93, 0.47, 0.28], [5.43, 9.95, 2.88]], "N": [[5.25, 4.69, 3.06], [1.71, 4.7, 9.67], [9.09, 2.79, 6.73], [2.37, 5.08, 7.01], [7.87, 5.78, 3.94], [2.86, 3.97, 4.88]], "O": [[4.51, 0.83, 0.34], [5.63, 3.17, 0.33], [10.62, 6.02, 3.19], [10.58, 4.66, 5.42], [7.06, 1.21, 10.58], [9.66, 7.15, 5.3], [3.62, 2.16, 2.55], [6.32, 5.54, 0.97], [10.76, 0.79, 7.39], [4.37, 9.24, 3.37], [11.1, 7.88, 0.29], [9.08, 6.9, 9.98], [2.27, 5.27, 2.51], [9.52, 9.56, 10.17], [0.82, 6.92, 8.29], [0.17, 1.45, 4.8], [1.81, 9.78, 4.21], [0.23, 5.14, 0.54], [10.32, 0.71, 2.64], [1.43, 1.58, 0.19], [8.48, 5.33, 6.72], [8.1, 3.62, 10.94], [5.3, 0.09, 2.67], [8.81, 8.03, 2.52], [2.32, 8.03, 2.41], [9.31, 1.43, 0.69], [1.15, 6.5, 5.08], [5.8, 0.96, 6.86], [3.57, 9.51, 6.13], [6.98, 3.43, 4.9], [1.05, 8.98, 6.68], [5.36, 8.65, 7.83], [0.69, 9.33, 9.32], [7.06, 7.36, 6.2], [6.56, 9.27, 2.57], [9.26, 2.7, 3.98], [1.86, 0.22, 6.28], [7.49, 3.61, 2.27], [3.48, 6.58, 4.43], [3.73, 2.39, 7.06], [4.41, 6.63, 1.82], [0.28, 3.2, 2.75], [7.81, 0.92, 5.23], [4.99, 2.0, 9.23], [7.74, 8.57, 8.56], [0.35, 10.51, 0.39], [1.22, 2.69, 6.83], [7.54, 8.57, 0.19], [2.83, 10.8, 1.99], [9.42, 2.02, 9.37], [8.7, 10.51, 1.62], [8.19, 0.43, 7.78], [10.84, 4.68, 7.98], [2.93, 8.54, 8.48], [9.04, 5.76, 1.3], [7.06, 9.85, 6.27], [3.99, 11.0, 8.25]], "Si": [[8.46, 2.04, 10.68], [10.66, 2.05, 3.5], [10.84, 6.14, 4.85], [2.04, 9.9, 5.79], [8.27, 2.47, 5.21], [6.93, 4.03, 0.8], [8.41, 8.37, 10.01], [1.16, 5.33, 8.21], [0.66, 1.28, 6.32], [2.81, 9.49, 2.96], [6.84, 8.58, 7.24], [7.9, 9.13, 1.69], [9.78, 4.35, 6.82], [11.03, 9.26, 10.66], [2.52, 5.6, 5.36], [7.19, 0.22, 6.54], [4.0, 9.47, 7.7], [2.63, 3.42, 6.48], [4.01, 0.76, 1.89], [8.18, 6.41, 5.55], [8.93, 6.43, 2.73], [4.58, 1.28, 7.86], [1.35, 8.42, 8.18], [3.13, 6.68, 2.82], [6.85, 4.36, 3.57], [9.39, 1.51, 7.85], [5.52, 1.78, 10.72]]}}, "density": {"method": "The volume that VASP's r²SCAN+rVV10 gave after the learned potential's quench.", "known_error": "It was 4% from the measured density (root mean square) in 45 oxide glasses and dense films.", "g_per_cm3": 2.23}, "thermal_conductivity": {"method": "Calculated by the harmonic theory of Allen and Feldman, in r²SCAN+rVV10 without spin, by our plane-wave PAW DFT code. That relaxed the cell's atoms again at its volume, to 0.003 eV/Å, and found its force constants by perturbation theory, at 500 eV and Γ. They were interpolated to 4×4×4 wavevectors, with the long-ranged forces of the Born charges. A mode's diffusivity sums its couplings to the others by the heat flux, and we gave that sum's delta function a Gaussian's standard deviation of 1.6 meV, which is four spacings of the lower half of the modes. The modes have Bose–Einstein statistics, and the structure is frozen at every temperature. Anharmonicity, the long free paths of sound waves, any electrons' heat and a film's interfaces are left out.", "known_error": "It usually reads low, and it failed its check on films. For about 55 bulk oxide glasses at room temperature, it gave a median 0.8 of the measured value, and 0.65 to 1.1 for eight in ten. About a quarter of those were measured as diffusivities, which we multiplied by our own heat capacities. For 19 oxide and nitride films the median was 0.8 too, but that range was 0.5 to 1.6, and it predicted the changes between one laboratory's films no better than assuming none. In–Zn and In–Ga–Zn oxides read 0.45 to 0.75, and no oxide of Hf or Zr could be checked. Other temperatures are nearly unchecked, and the cold values can be much lower still, as Si₃N₄'s was at 100 K.", "cautions": ["Some of these results are doubtful; see the notes after them."], "at_300_k_w_per_m_k": 0.793, "along_x_y_and_z_at_300_k_w_per_m_k": [0.823, 0.768, 0.789], "by_temperature_w_per_m_k": {"100 K": 0.382, "150 K": 0.536, "200 K": 0.647, "250 K": 0.73, "300 K": 0.793, "400 K": 0.882, "500 K": 0.938, "600 K": 0.975}, "notes_on_the_results": {"cautions": ["In this cell, some interpolated modes away from Γ are imaginary, and are left out."]}}, "dielectric_response": {"method": "Perturbation theory in r²SCAN+rVV10 by our DFT code, on a shifted 2×2×2 mesh, with the ions' part from the harmonic modes at Γ. One soft mode can dominate that part in a cell.", "known_error": "These weren't themselves checked against measurements. In 356 oxide cells both constants were a median 2% above those of a method in VASP, whose static constant erred by about 25% against measured oxides. That one was 1.6 to 1.8 times too high for five of nine films with much La or Zr, and only 0.4 to 0.6 of the four highest measured constants, those of Nb₂O₅, SrTa₂O₆, LaLuO₃ and a bismuth borate.", "electronic_dielectric_constant": 2.27, "static_dielectric_constant": 4.18, "mean_born_charges_e": {"Al": 2.72, "B": 1.92, "N": -1.85, "O": -1.61, "Si": 3.14}}, "notes_on_the_results": {"caution": ["In this cell, as last relaxed in r²SCAN+rVV10 by our DFT code, boron has only two neighbours within 2 Å at 2 of 5 sites. The learned potential's fast quench often leaves such atoms, which a real glass needn't have. In r²SCAN+rVV10, cells with them typically have a harmonic mode at 1,800 to 2,100 cm⁻¹, which cells without them lack."]}, "run_times": ["r²SCAN+rVV10 relaxation, perturbation theory with a field and Allen–Feldman sums in our DFT code (98 atoms): 394 s on 16 vCPUs (AMD EPYC)."]}